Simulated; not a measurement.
{"formula": "Sr3Mn2PuO9", "space_group": "C2/m", "property": "refractive index and optical absorption", "method": {"name": "r²SCAN+U by independent particles, moved to HSE06's gap, without excitons, local fields, phonons or spin–orbit coupling", "program": "dft", "known_error": "We have no test on magnets, and in our tests on 54 other crystals with direct gaps over 1.2 eV, it missed the refractive index measured below the gap by 3% on average."}, "notes": ["In a magnet one shift for all transitions is crude, and those within an ion's own shell, which colour many such crystals, are missing. With Pu, spin–orbit coupling could lower the edge by anything from almost nothing to about 1.2 eV, and no value from this spectrum is corrected for that. If p, d or f levels of Pu form a band edge, spin–orbit coupling mixes them, which can brighten a weak or forbidden transition, though not one that parity forbids, and can shrink the spread between polarisations. r²SCAN+U misplaces the f levels of Pu, so the transitions from or to them are unreliable.", "Spin–orbit coupling, which is left out, splits a partly filled f shell, and may change the gap and this spectrum markedly.", "The onsets share the error of HSE06's gap. We have no test on such magnets, and in our tests on four magnetic dioxides of actinides HSE06 missed the measured gap by 0.3 eV on average.", "The remaining notes are on the crystal's structure and ground state.", "A partly filled 5f shell has several states in r²SCAN, and a calculation can end in one that is up to 0.1 eV per atom above the lowest, with another gap and another ranking of the magnetic orders. An order of the 5f electrons can distort a crystal far more here than it really does: in our tests it strained a cubic one by 3.5%.", "r²SCAN puts the filled 5f levels of plutonium too high and the empty ones too low, so the real gap may be much wider than r²SCAN's, as it was by 1.5 to 2 eV in our tests of three dioxides.", "r²SCAN+U can choose the wrong magnetic order, or give one to a crystal that really has none."], "caution": "The crystal's structure or ground state is in some doubt; see the notes after the results.", "structure": {"cell": {"a": 9.8, "b": 5.57, "c": 7.009, "beta": 90.84}, "sites": [["Sr", "2a", 0, 0, 0], ["Sr", "4i", 0.3337, 0, 0.6999], ["Mn", "4i", 0.3319, 0, 0.1557], ["Pu", "2c", 0, 0, 0.5], ["O", "2b", 0, 0.5, 0], ["O", "4e", 0.25, 0.25, 0], ["O", "4i", 0.159, 0, 0.3161], ["O", "8j", 0.0952, 0.2633, 0.6787]], "relaxed_in": "r²SCAN+U (U = 1.7 eV on Mn)", "starting_structure": "a calculated one from the Alexandria database"}, "values": {"refractive_index_at_long_wavelengths": 2.8, "electronic_permittivity": 8.18, "refractive_index_at_589_nm": 2.16, "refractive_index_at_589_nm_by_polarisation": {"at 35° from a": 1.48, "at 36° from c": 2.39, "along b": 2.61}, "birefringence_at_long_wavelengths": 1.288, "birefringence_at_589_nm": 1.137, "abbe_number": null, "onset_of_direct_absorption_at_1_per_μm_eV": 1.51, "onset_above_band_gap_eV": 0.12, "onset_of_direct_absorption_at_10_per_μm_eV": 1.56, "direct_absorption_at_589_nm_per_μm": 29, "efficiency_of_an_ideal_solar_cell_0.5_μm_thick_by_direct_absorption_percent": 29.1}, "ground_state": {"method": "r²SCAN+U", "program": "dft", "energy_above_hull_meV_per_atom": 52, "magnetic_order": "antiferromagnetic", "kind_of_order_is_decided_in_this_method": false}, "notes_on_the_results": {"notes": ["Every transition is moved up by 0.61 eV, which makes the least direct gap 1.41 eV, as in HSE06. That is also its band gap, to within 0.02 eV.", "The transition across r²SCAN+U's least direct gap is forbidden or nearly so: its Kane energy 2|p|²/m is under 0.01 eV. The first transition at that point whose mean Kane energy is 1 eV or more lies 0.14 eV higher.", "Some polarisation reaches 1 per μm at 1.50 eV, and at 1.96 eV all of them do, a spread of 0.45 eV. The first polarisation lies at 34° from a and the last along b, 90° apart.", "Up to 8 eV, the mean ε₂, smoothed by 0.1 eV, has peaks of 18 at 1.7 eV, 4.4 at 3.9 eV and 5.0 at 5.7 eV.", "Light of 589 nm lies above the direct gap, so the index there is the real part of a complex one, which we haven't tested and which can change fast with the wavelength. The mean index doesn't rise from 656 nm to 486, where it is 2.72 and 1.82, so it has no Abbe number.", "The mean indices, the absorption, its onsets and the efficiency are from n and k averaged over the three principal polarisations, whose permittivities are the eigenvalues of the complex tensor. The electronic permittivity is the mean of those eigenvalues in the static limit, and so needn't be the mean index squared. At 589 nm the three polarisations have indices of 1.48, 2.39 and 2.61, and coefficients 4πk/λ of 82, 4.2 and 0.95 per μm. The onsets that are given for single polarisations are for linear ones, which needn't be these. Where the polarisations differ much, a real film or powder can be far from their mean, depending on its grains' size and orientation. For the first polarisation, ε₁ is negative, and a flat face would reflect 72% of the light, so the coefficient says how fast light dies away inside the crystal, and not how much of a beam is absorbed. Strong transitions at lower photon energies push at least one polarisation's ε₁ near or below zero there. Local fields and those transitions' lifetimes would move and weaken that resonance, so the values at this wavelength are only rough.", "Sunlight (AM1.5G) offers 33.3 mA/cm² above the band gap of 1.39 eV, of which a film 500 nm thick on a mirror, with no reflection at its front, absorbs 29.0. With only the radiative loss of a perfect absorber with that gap, a film's efficiency would be 29.1%.", "The remaining notes are on the crystal's structure and ground state.", "The crystal's relaxation began in space group P-3m1 with 15 atoms in the primitive cell, and didn't keep that symmetry.", "The ground state's moments on plutonium are the spins alone, without the orbital moments that spin–orbit coupling brings. The real moments on plutonium, and their order, may be quite different, or they may vanish.", "The magnetic order is undecided, since a last start reached a state below the one that is given, and no other orders were tried there.", "Against the structure on which the magnetic orders were first compared, the lowest one's relaxation shifts atoms by up to 0.11 Å.", "Relaxed from bonds that are long and short in turn from ion to ion, which the starting structure's symmetry forbids, the crystal reaches a state with parallel spins that lies 29 meV per Mn or Pu atom below the state that is given, with a gap of about 0.2 eV. That shifts atoms by up to 0.37 Å, and the gain includes any tilts or other moves that come with it. So it would distort, and the values are the undistorted crystal's.", "A run with spin–orbit coupling can settle in several states, so it was started both afresh and from the saved density of a run without the coupling. The start from the density gives the values with the coupling, since it ended 13 meV per Pu atom below the fresh start, which had a gap of 0.60 eV. These starts can't rule out a still lower state. Each run that read the density was on the DFT code, and its time includes a repeat of the run that saved it."]}, "run_times": {"this_property": ["HSE06 single point with band energies, 2 runs (30 atoms, 18 k-points, bands at 7 k-points, spin-polarised): 12 to 26 min each on 16 vCPUs (Intel Xeon).", "PBEsol+U single point, 2 runs (30 atoms, 8 k-points, spin-polarised): 41 to 44 s each on 4 vCPUs (Intel Xeon).", "PBEsol+U search for the lowest filling of the orbitals (30 atoms, 8 k-points, spin-polarised, light settings): 5.5 min on 4 vCPUs (Intel Xeon).", "r²SCAN+U single point with independent-particle optics, 2 runs (30 atoms, 96 k-points, spin-polarised): 2.1 min (1 k-point for the optics, 112 empty bands) and 2.1 h (159 empty bands, k·p interpolation between the k-points) on 16 vCPUs (Intel Xeon).", "Together these used 45 vCPU-hours."]}}